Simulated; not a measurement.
{"formula": "LiTh2Si2", "space_group": "P4/mbm", "property": "electric field gradients and quadrupole couplings", "method": {"name": "r²SCAN", "program": "dft", "known_error": "In our tests on 74 crystals, 83 quadrupole couplings of various elements lay typically 10% from the measured ones, and within 25% four times in five, though small ones can be far off."}, "notes": ["The gradients are for atoms at rest. Vzz is the tensor's principal value of largest size. A coupling is the size of eQVzz/h, for the isotope's tabulated quadrupole moment Q (Stone, IAEA, INDC(NDS)-0833, 2021).", "Spin–orbit coupling is left out, which can move the gradients at and beside Th. In our tests it moved some heavy elements' by next to nothing, and Bi's in Bi₂Se₃ by over half.", "We haven't compared a gradient at Th with measurement, so the known error doesn't cover it."], "caution": "Some of these results are doubtful; see the notes after them.", "values": {"sites": {"Li": {"Vzz_1e21_V_per_m2": 0.01}, "Th": {"Vzz_1e21_V_per_m2": 31.0, "asymmetry": 0.26, "isotope": "229Th", "quadrupole_coupling_size_MHz": 2331, "highest_NQR_line_MHz": 690}, "Si": {"Vzz_1e21_V_per_m2": -2.44, "asymmetry": 0.84}}}, "structure": {"cell": {"a": 7.381, "c": 4.304}, "sites": [["Li", "2a", 0, 0, 0], ["Th", "4h", 0.1814, 0.6814, 0.5], ["Si", "4g", 0.3854, 0.8854, 0]], "relaxed_in": "r²SCAN", "starting_structure": "a calculated one from the Open Quantum Materials Database"}, "ground_state": {"method": "r²SCAN", "program": "dft", "energy_above_hull_meV_per_atom": 0, "magnetic_order": "none"}, "notes_on_the_results": {"notes": ["At Th and Si, a coarser mesh of k-points may change the gradient by up to a quarter, or by 0.04 × 10²¹ V/m² where it is small.", "At Li the asymmetry comes out as 0.00, with Vzz along c, and 7Li's coupling and highest NQR line as 0.01 and 0.005 MHz. Only Vzz is given as a value, and it shows only that the gradient is near zero, since in a metal so small a one may be mostly the k-mesh's noise.", "Where the asymmetry is near 1, Vzz's sign and axis say little."]}, "run_times": {"this_property": ["r²SCAN single point with electric field gradients (10 atoms, 1,664 k-points): 15 s on 16 vCPUs (Intel Xeon).", "r²SCAN single point with electric field gradients (10 atoms, 784 k-points): 26 s on 4 vCPUs (Intel Xeon).", "Together these used 5.7 vCPU-minutes."]}}